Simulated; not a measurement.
{"formula": "Dy2O2Te", "space_group": "I4/mmm", "property": "electronic permittivity and Born charges", "method": {"name": "HSE06 perturbation theory, with the ions held, on the structure from r²SCAN", "program": "our DFT code", "known_error": "In our tests of HSE06 on 19 crystals without moments, the electronic permittivity was typically 2% from the measured one, and at worst 35% too low, but no tested crystal had 4f in the core."}, "notes": ["The indices and the reflectance, at normal incidence, hold well below the gap and above the vibrations, and the polarisability is by Clausius and Mossotti's relation. A single permittivity is a mean over directions, and the single index and the reflectance follow from the mean electronic permittivity. The principal indices are listed lowest first, and the birefringence is their spread.", "Tensors have x along a and y in the plane of a and b, and a Born tensor is that of the atom at its site's listed position, with a row for each direction of the field.", "The structure's stability wasn't tested in HSE06.", "The values leave out spin–orbit coupling.", "The remaining notes are on the crystal's structure and ground state.", "A real form can lie above another if it is made at high pressure or temperature. DFT can also misrank two forms, as r²SCAN puts rutile above anatase, and hcp Co above bcc.", "Dy is calculated as trivalent, with its 4f electrons held in the core, so their moment and levels are left out. Its PAW file is pslibrary's, regenerated with an added f projector that was set by agreement with VASP.", "The gap in r²SCAN is typically 20 to 30% too narrow, by our tests.", "The ground state's values with spin–orbit coupling are our DFT code's without it, plus the changes that VASP finds in r²SCAN, since our DFT code can't add it with our PAW files that hold 4f electrons in the core."], "caution": "Some of these results are doubtful; see the notes after them.", "values": {"electronic_permittivity": 6.18, "refractive_index": 2.49, "principal_refractive_indices": [2.276, 2.584, 2.584], "birefringence": 0.308, "reflectance_below_the_gap": 0.182, "electronic_polarisability_Å3_per_formula_unit": 14.4, "electronic_permittivity_tensor": [[6.68, 0, 0], [0, 6.68, 0], [0, 0, 5.18]], "born_charges_e": [{"site": "Dy", "mean": 4.17, "tensor": [[4.36, 0, 0], [0, 4.36, 0], [0, 0, 3.77]]}, {"site": "O", "mean": -2.93, "tensor": [[-2.95, 0, 0], [0, -2.95, 0], [0, 0, -2.88]]}, {"site": "Te", "mean": -2.48, "tensor": [[-2.82, 0, 0], [0, -2.82, 0], [0, 0, -1.79]]}]}, "structure": {"cell": {"a": 3.911, "c": 12.439}, "sites": [["Dy", "4e", 0, 0, 0.3372], ["O", "4d", 0, 0.5, 0.25], ["Te", "2a", 0, 0, 0]], "relaxed_in": "r²SCAN", "starting_structure": "a measured one from the Crystallography Open Database"}, "ground_state": {"method": "r²SCAN", "program": "our DFT code", "energy_above_hull_meV_per_atom": 8, "magnetic_order_without_4f_moments": "none"}, "notes_on_the_results": {"notes": ["Where the gap without exact exchange is narrow or closed, as it is here, HSE06's electronic permittivity can be far off.", "The remaining notes are on the crystal's structure and ground state.", "The crystal lies 8 meV per atom above another structure of this formula, one from our own calculations in space group Pnma."]}, "run_times": {"this_property": ["Our DFT code, HSE06 single point (5 atoms, 75 k-points): 19 s on 16 vCPUs (AMD EPYC).", "Our DFT code, HSE06 DFPT permittivity and Born charges with their ground state (5 atoms, 75 k-points, 144-point k-mesh for the field's response in a reduced basis, 3,456-point k-mesh for the sum of the electric susceptibility, 3×3×3 k-mesh for the exact exchange in that response): 5.9 min on 32 vCPUs (AMD EPYC).", "Together these used 3.2 vCPU-hours."]}}